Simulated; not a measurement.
{"formula": "TaIrB", "space_group": "Pmma", "property": "orbital make-up of the electronic states", "method": {"name": "r²SCAN, with Löwdin's projections of the states", "program": "our DFT code", "known_error": "In our tests on 61 crystals, our DFT code and VASP agreed within 0.05 eV on a centre and 1 point on a share nine times in ten, but another choice of orbitals often changes a share by 10 to 60% of itself, and typically moves a centre by 0.1 eV, or by 0.3 for an early metal's d and 0.7 for a metal's p."}, "notes": ["Our DFT code projects the states on free atoms' orbitals, made orthogonal by Löwdin's method, and our own script averages over energy, so counts and shares are approximate.", "A shell's centre is the mean energy of the middle 80% of its filled states, over all its element's atoms, and its marks are the means around their 10% and 90% points. Its count includes its share of the bonds, so a formally empty shell has one too.", "Energies are from the Fermi level, and states are counted down to −12 eV, or −17 for Ta 5d and B 2p. A shell may have gaps between its marks, so its centre is a mean and needn't be a level. Weight in a distant band can pull a mark far out, and the centre too.", "Densities of states are of both spins, and are converged to about 5%, except beside narrow peaks and in dips. Those at the Fermi level are averaged over about 0.1 eV, so beside a steep edge they take in its tail.", "The rest of the states lies in shells that aren't named, such as most elements' outer s, or in no orbital, as between the atoms. Most metals' empty p shells aren't projected on, so their neighbours' counts and shares take in part of that weight.", "These states are calculated without spin–orbit coupling, which would split Ir 5d and Ta 5d."], "values": {"filled_shells": {"Ta 5d": {"electrons_per_atom": 3.9, "centre_eV": -3.92, "lower_mark_eV": -8.0, "upper_mark_eV": -0.9}, "Ir 5d": {"electrons_per_atom": 7.8, "centre_eV": -4.34, "lower_mark_eV": -7.2, "upper_mark_eV": -1.6}, "B 2p": {"electrons_per_atom": 2.7, "centre_eV": -5.13, "lower_mark_eV": -8.4, "upper_mark_eV": -1.8}}, "states_at_the_fermi_level_per_eV_per_atom": 0.33, "mean_states_per_eV_per_atom_in_ranges_from_the_fermi_level": {"−1.5 to 0 eV": 0.34, "−0.3 to 0 eV": 0.28, "0 to 0.3 eV": 0.39, "0 to 1.5 eV": 0.55}, "shares_at_the_fermi_level_percent": {"Ta 5d": 53, "Ir 5d": 31, "B 2p": 11, "the rest": 5}, "states_at_the_fermi_level_per_eV_per_atom_of_its_element": {"Ta 5d": 0.52, "Ir 5d": 0.31, "B 2p": 0.11}}, "structure": {"cell": {"a": 10.461, "b": 3.508, "c": 6.09}, "sites": [["Ta", "2e", 0.25, 0, 0.1452], ["Ta", "4i", 0.041, 0, 0.7759], ["Ir", "2f", 0.25, 0.5, 0.8051], ["Ir", "4j", 0.1233, 0.5, 0.4212], ["B", "2e", 0.25, 0, 0.568], ["B", "4j", 0.086, 0.5, 0.0486]], "relaxed_in": "r²SCAN", "starting_structure": "a calculated one from the Alexandria database"}, "ground_state": {"method": "r²SCAN", "program": "our DFT code", "energy_above_hull_meV_per_atom": 95, "magnetic_order": "none"}, "notes_on_the_results": {"notes": ["Within 1.5 eV of the Fermi level the density of states, per eV and atom and averaged over about 0.1 eV, is highest (0.69) at +0.75 eV. Within 1.5 eV of the Fermi level it is lowest (0.25) at −0.10 eV."]}, "run_times": {"this_property": ["Our DFT code, r²SCAN single point with density of states (18 atoms, 240 k-points, 1,463-point k-mesh for the density of states): 93 s on 16 vCPUs (Intel Xeon)."]}}